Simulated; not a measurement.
{"formula": "RbAuPuTe3", "space_group": "Cmcm", "property": "Mössbauer parameters", "of": {"nucleus": "197Au"}, "method": {"name": "r²SCAN+rVV10", "program": "dft", "known_error": "Those of linear gold(I) were 11 to 38% too small, and those of square-planar gold(III) up to 1.9 mm/s off, most of all where the measured one is near zero. These runs use the DFT code's usual PAW data, as the ground state did."}, "notes": ["The hyperfine field rests on the calculated magnetic order, leaves out its orbital and dipolar parts, which can be as large, and isn't given as a value. It has hardly been tested at this nucleus, and may be several times off.", "Spin–orbit coupling is left out, which can move the gradients at and beside Au, Pu and Te. In our tests it moved some heavy elements' by next to nothing, and Bi's in Bi₂Se₃ by over half.", "The gradients are those of the magnetic state, whose order, uneven filling of the orbitals or slight distortion can give a site a gradient or an asymmetry that the structure's symmetry forbids.", "The remaining notes are on the crystal's structure and ground state.", "A partly filled 5f shell has several states in r²SCAN, and a calculation can end in one that is up to 0.1 eV per atom above the lowest, with another gap and another ranking of the magnetic orders. In our tests, r²SCAN's volumes for metals with moments on plutonium ran from 6% too small to 10% too large.", "The ground state's moments on plutonium are the spins alone, without the orbital moments that spin–orbit coupling brings. The real moments on plutonium, and their order, may be quite different, and in many such metals they vanish.", "DFT can miss strong correlation in the 5f bands of plutonium, so the real states at the Fermi level may be quite different.", "r²SCAN+rVV10 can give a metal moments that are too large, or that the real one lacks, and can choose the wrong order."], "caution": "The crystal's structure or ground state is in some doubt; see the notes after the results.", "structure": {"cell": {"a": 4.401, "b": 16.029, "c": 11.267}, "sites": [["Rb", "4c", 0, 0.2461, 0.25], ["Au", "4c", 0, 0.537, 0.25], ["Pu", "4a", 0, 0, 0], ["Te", "4c", 0, 0.928, 0.25], ["Te", "8f", 0, 0.3697, 0.5475]], "relaxed_in": "r²SCAN+rVV10", "starting_structure": "a calculated one from the Alexandria database"}, "values": {"sites": {"Au": {"isomer_shift_mm_per_s": null, "quadrupole_splitting_mm_per_s": -0.55, "Vzz_1e21_V_per_m2": -5.16, "asymmetry": 0.26, "Vzz_axis": "along c", "contact_hyperfine_field_T": null}}}, "ground_state": {"method": "r²SCAN+rVV10", "program": "dft", "energy_above_hull_meV_per_atom": 1, "magnetic_order": "antiferromagnetic", "kind_of_order_is_decided_in_this_method": false}, "notes_on_the_results": {"notes": ["The parameters are for atoms at rest. Velocities are for the γ ray of 77.3 keV. The splitting has the sign of eQVzz, for the ground level's tabulated quadrupole moment Q of +547 mb (Stone, IAEA, INDC(NDS)-0833, 2021).", "At Au the isomer shift comes out as −0.08 mm/s.", "At Au the calculation gives a contact hyperfine field of size 16.3 T.", "By Löwdin's projections in the DFT code, Au's d orbitals hold 9.70 electrons, and dxy + dx²−y² − (dxz + dyz)/2 − dz² is +0.05, with z along the axis of Vzz. These counts move charge from anions to cations, so they compare only between sites with like neighbours, and to about 0.03 electron. A positive imbalance makes Vzz more positive, but uneven p orbitals, which aren't counted, often outweigh it.", "The isomer shift is against a source in Pt, from the density at the nucleus by a straight line that is fitted to the measured shifts of 12 sites. It misses those by nearly a fifth of their range, so the shift isn't given as a value.", "The remaining notes are on the crystal's structure and ground state.", "The magnetic order is undecided, since the lowest states are too close to rank with confidence."]}, "run_times": {"this_property": ["r²SCAN+rVV10 single point with electric field gradients (24 atoms, 240 k-points, spin-polarised): 2.9 min on 16 vCPUs (Intel Xeon).", "r²SCAN+rVV10 single point with electric field gradients on a coarser k-mesh as a check (24 atoms, 165 k-points, spin-polarised): 3.5 min on 16 vCPUs (Intel Xeon).", "r²SCAN+rVV10 single point (24 atoms, 200 k-points, spin-polarised): 14 min on 16 vCPUs (Intel Xeon).", "Together these used 5.4 vCPU-hours."]}}